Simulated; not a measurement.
{"formula": "C2H8N8O6", "space_group": "P-1", "property": "spin–orbit splittings at the band edges", "method": {"name": "r²SCAN with spin–orbit coupling", "program": "dft", "known_error": "In our tests on 11 semiconductors with no atom heavier than tellurium, r²SCAN's split-off energies were typically 5% under the measured ones (in Carrier and Wei, arXiv:cond-mat/0403409), while its gaps are usually too narrow, and its spin splittings have had only one test against measurement (Sakano et al., arXiv:1205.3005)."}, "notes": ["The bands, and so the gap, were made self-consistent with spin–orbit coupling, with no atom moved.", "The crystal has an inversion, which with time reversal keeps every level twofold, so no band's spins are split.", "Coordinates of k are in the reciprocal axes of the conventional cell."], "caution": "The crystal's structure or ground state is in some doubt; see the notes after the results.", "structure": {"cell": {"a": 3.881, "b": 7.33, "c": 14.834, "alpha": 95.66, "beta": 91.93, "gamma": 100.64}, "sites": [["C", "2i", 0.0374, 0.2184, 0.2598], ["C", "2i", 0.157, 0.307, 0.1831], ["H", "2i", 0.2353, 0.8276, 0.2229], ["H", "2i", 0.2987, 0.4227, 0.6201], ["H", "2i", 0.3421, 0.1371, 0.5283], ["H", "2i", 0.3327, 0.2751, 0.4407], ["H", "2i", 0.3422, 0.673, 0.4744], ["H", "2i", 0.3732, 0.7801, 0.043], ["H", "2i", 0.3581, 0.1134, 0.868], ["H", "2i", 0.5076, 0.6513, 0.123], ["O", "2i", 0.1421, 0.7996, 0.158], ["O", "2i", 0.1964, 0.3667, 0.0365], ["O", "2i", 0.1786, 0.3788, 0.5572], ["O", "2i", 0.1976, 0.9317, 0.5908], ["O", "2i", 0.2155, 0.8572, 0.9309], ["O", "2i", 0.4075, 0.8696, 0.3248], ["N", "2i", 0.0421, 0.2703, 0.0921], ["N", "2i", 0.2298, 0.9317, 0.7441], ["N", "2i", 0.2392, 0.3156, 0.3305], ["N", "2i", 0.3336, 0.995, 0.6683], ["N", "2i", 0.396, 0.2718, 0.5104], ["N", "2i", 0.4184, 0.4523, 0.2098], ["N", "2i", 0.4397, 0.7768, 0.1106], ["N", "2i", 0.4609, 0.4541, 0.2973]], "relaxed_in": "r²SCAN+rVV10", "starting_structure": "a measured one from the Crystallography Open Database"}, "values": {"r²SCAN_gap_without_the_coupling_eV": 1.91, "r²SCAN_gap_with_the_coupling_eV": 1.91, "valence_top_at": "zone-boundary point k = (0.5, 0, −0.5)", "conduction_bottom_at": "near k = (0.12, 0.06, 0.08)", "valence_spin_splitting_meV": 0, "valence_spin_splitting_coefficient_α_eV_Å": 0, "conduction_spin_splitting_meV": 0, "conduction_spin_splitting_coefficient_α_eV_Å": 0}, "ground_state": {"method": "r²SCAN+rVV10", "program": "dft", "energy_above_hull_meV_per_atom": 555, "magnetic_order": "none"}, "notes_on_the_results": {"notes": ["Without the coupling, neither edge is a threefold level that lies clear of the other bands, so no split-off energy is given.", "The remaining notes are on the crystal's structure and ground state.", "In our tests on crystals of molecules, so narrow a gap in r²SCAN+rVV10 was typically 25 to 40% narrower than HSE06's, which may itself be too narrow."]}, "run_times": {"this_property": ["r²SCAN single point, 2 runs (48 atoms): 7 s (24 k-points) and 14 s (112 k-points) on 16 vCPUs (AMD EPYC).", "r²SCAN single point with band energies, 2 runs (48 atoms, 24 k-points): 12 s (bands at 95 k-points) and 12 s (bands at 15 k-points) on 16 vCPUs (Intel Xeon).", "r²SCAN+SOC single point with band energies (48 atoms, 24 k-points, with a search for the band edges over many further k-points): 22 s on 16 vCPUs (Intel Xeon).", "Together these used 18 vCPU-minutes."]}}